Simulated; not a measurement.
{"material": "amorphous Si₅₂B₄₈ oxynitride with 10% N", "family": "silicate glasses and oxynitrides", "design": {"base": "Si", "second": "B", "second_percent": 48, "third": null, "third_percent": 0, "fourth": null, "fourth_percent": 0, "nitrogen": 10}, "nominal_atomic_percent": {"B": 17.94, "N": 6.26, "O": 56.37, "Si": 19.43}, "method": "One cell of this glass, which learned potentials quenched from the melt and DFT then relaxed. One cell's values scatter about the glass's. Springs kept the hot anions from pairing. So fast a quench leaves more disorder than a real glass has, and the composition may really crystallise or unmix. VASP then calculated the cells in r²SCAN+rVV10 at one k-point, without spin. A cell counts as relaxed if no force is over 0.15 eV/Å. A learned potential proposes how the ions follow a strain or a field, and directions in which it slides are pinned. That can leave one cell's modulus a fifth too high. The moduli are Voigt's averages, an upper bound. Neighbours are counted within 1.32 times the cation's usual distance to its three nearest anions, and their means are over the cations. The mean bond length averages each kind of bond's median. The formation energy is from the elements' crystals and molecules, whose runs had their own cutoff and k-meshes, with no correction. The electrons' responses are plain r²SCAN's. The spectrum is of independent electrons on a finer mesh, with the empty bands raised by HSE06's shift. Tauc's line is fitted where α is 30,000 to 200,000 per cm, and no gap is given where it ends well below the cells' lowest transitions. The index is at 633 nm, from ε∞ in a finite field, with that spectrum's dispersion.", "check_against_measurements": {"summary": "Against measurements on dense films and bulk glasses of oxides and oxynitrides, this method's mean error, and its root-mean-square error in a change, were: density 1% low and 5% (45 cases); Young's modulus 18% low and 21% (29 cases); index 1% high and 3% (34 cases); dielectric constant κ 3% low and 37% (76 cases); Tauc gap 13% low and 23% (31 cases, and 1 with no value). Over amorphous materials of all sorts, they were 1% high and 2% for 50 bond lengths, and 1% high and 13% for 53 coordination numbers. No formation energy or thermal conductivity was compared.", "properties": {"density": {"bar": "met", "least_change_taken_as_resolved": "12%"}, "Young's modulus": {"bar": "missed, with an error in a change of 21% (23% among films), against a bar of 11% and 64% for predicting no change", "least_change_taken_as_resolved": "26%"}, "refractive index": {"bar": "missed, with an error in a change of 4.1% among films, against a bar of 3.5% and 19% for predicting no change", "least_change_taken_as_resolved": "7%"}, "dielectric constant κ": {"bar": "missed, with an error in a change of 37% (45% among films), against a bar of 15% and 90% for predicting no change", "least_change_taken_as_resolved": "57%"}, "Tauc gap": {"bar": "missed, with an error in a change of 23%, against a bar of 9% and 39% for predicting no change", "least_change_taken_as_resolved": "26%"}, "mean bond length": {"bar": "missed, with an error in a change of 2.7% among films, against a bar of 2% and 22% for predicting no change", "least_change_taken_as_resolved": "4%"}, "mean coordination number": {"bar": "missed, with an error in a change of 13% (15% among films), against a bar of 10% and 69% for predicting no change", "least_change_taken_as_resolved": "17%"}}}, "caution": "Some of these results are doubtful; see the notes after them.", "atoms_in_the_cell": {"B": 18, "N": 6, "O": 56, "Si": 19}, "density_g_per_cm3": 1.955, "youngs_modulus_gpa": 36.212, "mean_coordination": 3.459, "mean_bond_length_angstrom": 1.53, "formation_energy_ev_per_atom": -2.542, "bulk_modulus_gpa": 19.476, "shear_modulus_gpa": 15.214, "failures": [], "structure_from_the_learned_potential": {"cubic_cell_side_angstrom": 11.321, "positions_angstrom": {"B": [[1.969, 1.772, 2.063], [8.733, 3.139, 10.904], [11.174, 2.872, 10.53], [7.665, 7.709, 10.117], [8.663, 8.296, 4.869], [8.624, 5.779, 1.512], [7.92, 4.611, 3.698], [0.035, 6.31, 6.537], [3.839, 8.565, 7.061], [4.896, 10.583, 7.954], [10.85, 1.5, 2.017], [5.946, 9.398, 10.014], [3.659, 3.238, 1.198], [2.724, 8.631, 1.763], [11.21, 7.658, 4.428], [7.973, 5.297, 10.548], [1.761, 7.478, 7.996], [10.45, 8.557, 2.952]], "N": [[9.91, 8.357, 4.312], [2.28, 8.37, 0.605], [7.783, 2.225, 0.145], [8.847, 3.91, 4.625], [7.496, 8.225, 5.367], [6.492, 4.432, 3.734]], "O": [[3.365, 11.167, 4.299], [9.5, 1.271, 5.045], [10.659, 0.717, 7.361], [8.053, 2.022, 2.893], [3.822, 9.839, 7.545], [5.382, 7.016, 4.148], [0.45, 6.894, 5.349], [5.153, 3.234, 10.498], [1.102, 2.887, 7.53], [8.546, 5.472, 2.831], [9.468, 2.979, 7.056], [5.6, 4.706, 8.49], [2.98, 1.881, 5.918], [6.312, 2.799, 6.763], [0.683, 6.655, 7.68], [4.821, 2.047, 4.041], [5.414, 9.571, 4.345], [11.101, 8.176, 10.855], [5.348, 0.329, 7.221], [4.929, 3.233, 1.716], [5.468, 10.334, 9.165], [10.064, 3.212, 11.274], [5.843, 9.565, 0.045], [9.898, 8.981, 1.809], [3.237, 8.926, 2.924], [7.346, 11.202, 1.491], [3.044, 4.404, 0.847], [7.913, 6.403, 9.785], [0.401, 8.008, 3.172], [7.97, 0.75, 7.078], [6.594, 8.301, 9.527], [4.995, 8.096, 6.503], [7.723, 5.312, 0.601], [10.323, 5.429, 6.522], [4.797, 10.83, 2.112], [4.076, 4.593, 3.829], [3.806, 2.755, 8.232], [9.824, 0.809, 1.421], [1.913, 0.787, 8.219], [5.456, 0.854, 11.32], [5.304, 5.215, 6.067], [1.881, 7.947, 9.265], [3.16, 4.813, 9.653], [0.793, 1.267, 1.581], [10.62, 2.418, 3.011], [7.781, 4.993, 6.897], [2.194, 1.964, 3.401], [11.032, 1.842, 9.642], [8.292, 4.094, 9.992], [1.269, 6.055, 11.002], [8.482, 8.42, 10.957], [2.721, 7.765, 7.067], [9.684, 6.534, 1.084], [6.673, 1.679, 9.105], [2.931, 2.071, 1.146], [1.044, 3.496, 10.666]], "Si": [[9.135, 4.358, 6.267], [6.265, 2.046, 10.612], [6.551, 1.388, 7.534], [9.817, 8.031, 0.469], [6.28, 4.409, 7.056], [9.38, 1.403, 6.65], [3.349, 1.456, 4.426], [5.853, 10.923, 0.917], [5.155, 3.446, 3.287], [4.233, 10.131, 3.438], [4.411, 3.899, 9.215], [5.859, 8.234, 5.143], [8.25, 1.216, 1.48], [9.268, 2.413, 3.925], [2.564, 2.106, 7.44], [5.297, 5.46, 4.48], [2.093, 4.702, 10.886], [1.333, 7.667, 10.771], [0.435, 1.53, 8.234]]}}, "structure_relaxed_by_dft": {"cubic_cell_side_angstrom": 11.321, "positions_angstrom": {"B": [[1.989, 1.75, 2.034], [8.733, 3.12, 10.906], [11.186, 2.898, 10.554], [7.678, 7.703, 10.089], [8.631, 8.268, 4.849], [8.608, 5.785, 1.512], [7.916, 4.61, 3.708], [0.027, 6.321, 6.544], [3.823, 8.567, 7.047], [4.878, 10.59, 7.938], [10.854, 1.493, 1.999], [5.951, 9.393, 9.993], [3.703, 3.217, 1.19], [2.701, 8.651, 1.784], [11.186, 7.676, 4.414], [7.98, 5.275, 10.532], [1.76, 7.467, 8.011], [10.425, 8.572, 2.934]], "N": [[9.875, 8.347, 4.282], [2.321, 8.478, 0.582], [7.777, 2.205, 0.142], [8.856, 3.913, 4.624], [7.488, 8.166, 5.398], [6.491, 4.418, 3.77]], "O": [[3.39, 11.142, 4.336], [9.517, 1.282, 5.042], [10.655, 0.725, 7.374], [8.059, 2.039, 2.891], [3.807, 9.85, 7.513], [5.36, 6.992, 4.142], [0.416, 6.938, 5.363], [5.131, 3.217, 10.506], [1.097, 2.902, 7.52], [8.516, 5.481, 2.834], [9.461, 2.985, 7.058], [5.615, 4.707, 8.512], [2.972, 1.892, 5.907], [6.309, 2.815, 6.764], [0.678, 6.652, 7.694], [4.843, 2.01, 4.053], [5.436, 9.54, 4.315], [11.127, 8.179, 10.874], [5.332, 0.349, 7.214], [4.972, 3.2, 1.729], [5.458, 10.316, 9.138], [10.061, 3.206, 11.289], [5.854, 9.56, 0.029], [9.881, 9.014, 1.79], [3.202, 8.913, 2.965], [7.32, 11.202, 1.521], [3.092, 4.393, 0.86], [7.92, 6.39, 9.782], [0.388, 8.039, 3.16], [7.963, 0.758, 7.073], [6.6, 8.293, 9.507], [4.98, 8.105, 6.486], [7.736, 5.282, 0.589], [10.319, 5.433, 6.528], [4.764, 10.793, 2.1], [4.072, 4.544, 3.84], [3.801, 2.783, 8.22], [9.815, 0.8, 1.418], [1.923, 0.805, 8.218], [5.45, 0.836, 11.317], [5.278, 5.222, 6.084], [1.893, 7.937, 9.278], [3.164, 4.831, 9.667], [0.798, 1.266, 1.553], [10.629, 2.417, 2.993], [7.772, 5.009, 6.877], [2.217, 1.914, 3.379], [11.062, 1.872, 9.652], [8.298, 4.069, 9.979], [1.337, 6.099, 11.088], [8.506, 8.431, 10.904], [2.715, 7.758, 7.075], [9.652, 6.568, 1.093], [6.66, 1.68, 9.102], [2.958, 2.06, 1.126], [1.045, 3.543, 10.709]], "Si": [[9.134, 4.367, 6.266], [6.256, 2.034, 10.616], [6.542, 1.4, 7.528], [9.82, 8.053, 0.457], [6.274, 4.425, 7.063], [9.379, 1.409, 6.649], [3.362, 1.435, 4.429], [5.838, 10.907, 0.92], [5.18, 3.415, 3.305], [4.229, 10.105, 3.446], [4.409, 3.908, 9.224], [5.856, 8.205, 5.134], [8.239, 1.208, 1.486], [9.284, 2.424, 3.918], [2.564, 2.125, 7.429], [5.274, 5.439, 4.488], [2.12, 4.727, 10.923], [1.367, 7.701, 10.8], [0.44, 1.543, 8.238]]}}, "notes_on_the_results": {"known_limit": "Over the 6 cells of amorphous Si₅₂B₄₈ oxynitride with 10% N, 11 of the 107 B atoms have only two neighbours. The learned potential's fast quench often leaves such atoms, so boron's coordination here, and the properties that depend on it, needn't be a real glass's."}, "run_times": ["melt and quench on the learned potential PET-MAD-S 1.6 (with VASP's single points, to correct its pressure), 5 runs (99 atoms): 5,879 to 7,565 s each on 4 vCPUs (AMD EPYC).", "r²SCAN+rVV10 relaxation in VASP, 6 runs (99 atoms): 310 to 916 s each on 16 vCPUs (AMD EPYC, Intel Xeon).", "r²SCAN response to a field in VASP, 4 runs (99 atoms): 1,135 to 1,416 s each on 16 vCPUs (AMD EPYC).", "r²SCAN+rVV10 force constants in VASP, 4 runs (99 atoms): 472 to 605 s each on 16 vCPUs (AMD EPYC, Intel Xeon).", "r²SCAN+rVV10 elastic constants in VASP, 5 runs (99 atoms): 408 to 1,152 s each on 16 vCPUs (AMD EPYC, Intel Xeon).", "HSE06 levels in VASP, 4 runs (99 atoms): 105 to 149 s each on 16 vCPUs (AMD EPYC, Intel Xeon).", "r²SCAN optical spectrum in VASP, 4 runs (99 atoms): 185 to 406 s each on 16 vCPUs (AMD EPYC, Intel Xeon).", "r²SCAN response to a field in VASP (again, by damped steps, as the Born charges had missed their sum rule), 3 runs (99 atoms): 1,149 to 2,005 s each on 16 vCPUs (AMD EPYC, Intel Xeon).", "melt and quench on the learned potential PET-MAD-S 1.6 (99 atoms): 4,708 s on 4 vCPUs (AMD EPYC).", "r²SCAN+rVV10 elastic constants in VASP, with no result: 912 s on 16 vCPUs (AMD EPYC)."]}